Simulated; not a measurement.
{"formula": "VFeBeGa", "space_group": "F-43m", "property": "relaxed structure and formation energy", "method": {"name": "r²SCAN", "program": "dft", "known_error": "On magnetic metals in our tests, it missed measured formation enthalpies by 0.08 eV per atom and volumes by 2% on average. Its competing phases and elements may have used any of our builds. Put on one zero, their energies agreed within 0.13 meV per atom in nine of ten, but about one magnetic run in fifty ended in another state."}, "notes": ["A learned potential took the relaxation's first steps, and DFT finished it. No distortion of lower symmetry was looked for, except any that an order of spins or orbitals brings, so the crystal may be unstable against one.", "The hull is built from a list of measured and predicted phases of these elements, in the same method. Most of those were relaxed by a learned potential and then loosely by DFT, which in a few left the potential's cell as it was.", "In our tests the cohesive energies of 22 transition metals missed by 0.4 eV per atom on average, and a compound carries its elements' errors in proportion.", "Our list of phases has no other structure of this formula, so none was compared.", "r²SCAN puts the magnetic metals Cr, Fe and Co too low in energy beside many of their compounds, so one that has been made can seem unstable, most of all where that element is among its competing phases. In our tests, the formation energies of CoSb, Co₂P, Zr₂Co, HfCo₂, FeGe, FeSi and Cr₃Si lay about 0.1 to 0.2 eV per atom above measured ones, but those of Pt's alloys with Cr or Fe (CrPt₃, FePt, FePt₃ and Fe₃Pt) lay about as far below.", "r²SCAN can give a metal moments that are too large, or that the real one lacks, and can choose the wrong order."], "caution": "Some of these results are doubtful; see the notes after them.", "values": {"formation_energy_eV_per_atom": -0.117, "energy_above_hull_meV_per_atom": 129, "cohesive_energy_eV_per_atom": 4.11, "band_gap_eV": 0.0, "states_at_fermi_level_per_eV_per_atom": 0.1, "unenhanced_sommerfeld_coefficient_mJ_per_K2_per_mol_of_atoms": 0.23, "density_g_per_cm3": 6.84, "volume_Å3_per_atom": 11.25, "magnetic_order": "antiferromagnetic", "kind_of_order_is_decided_in_this_method": true, "net_moment_μB_per_formula_unit": 0.0, "dimensions_of_bonding": 3, "is_polar": false, "nearest_neighbours_Å": {"Fe–Ga": 2.45, "V–Be": 2.45, "V–Fe": 2.45}, "neighbours": {"V": "4 Fe at 2.45 Å, 4 Be at 2.45 Å and 6 Ga at 2.82 Å", "Fe": "4 Ga at 2.45 Å, 4 V at 2.45 Å and 6 Be at 2.82 Å", "Be": "4 V at 2.45 Å, 4 Ga at 2.45 Å and 6 Fe at 2.82 Å", "Ga": "4 Fe at 2.45 Å, 4 Be at 2.45 Å and 6 V at 2.82 Å"}, "shortest_distances_of_other_pairs_Å": {"V–V": 3.99, "Fe–Fe": 3.99, "Be–Be": 3.99, "Ga–Ga": 3.99}, "lowest_mixture_of_other_formulas": [{"formula": "VGa", "space_group": "P4/mmm", "share_of_atoms": 0.458, "formation_energy_eV_per_atom": -0.301, "structure_is_by_analogy": true}, {"formula": "FeBe2", "space_group": "P6_3/mmc", "share_of_atoms": 0.375, "formation_energy_eV_per_atom": -0.233, "structure_is_from": "the Materials Project"}, {"formula": "Fe3Ga", "space_group": "Pm-3m", "share_of_atoms": 0.083, "formation_energy_eV_per_atom": -0.126, "structure_is_from": "the Materials Project"}, {"formula": "VFe3", "space_group": "Immm", "share_of_atoms": 0.083, "formation_energy_eV_per_atom": -0.115, "structure_is_from": "our own calculations"}], "energy_above_that_mixture_meV_per_atom": 129}, "structure": {"cell": {"a": 5.647}, "sites": [["V", "4a", 0, 0, 0], ["Fe", "4c", 0.25, 0.25, 0.25], ["Be", "4d", 0.75, 0.75, 0.75], ["Ga", "4b", 0.5, 0.5, 0.5]], "relaxed_in": "r²SCAN", "before_relaxation": {"source": "a calculated one from the Open Quantum Materials Database", "space_group": "F-43m", "cell": {"a": 5.648}, "sites": [["V", "4a", 0, 0, 0], ["Fe", "4c", 0.25, 0.25, 0.25], ["Be", "4d", 0.75, 0.75, 0.75], ["Ga", "4b", 0.5, 0.5, 0.5]]}}, "notes_on_the_results": {"notes": ["The states at the Fermi level are averaged over about 0.1 eV. Its bands overlap so little that this average may be what gives it most of them, so they and the Sommerfeld coefficient are only rough.", "The formation energy is relative to bcc V, ferromagnetic bcc Fe, hcp Be and α-Ga.", "In its magnetic order, a distortion strains the crystal by up to 0.3% and shifts atoms by up to 0.01 Å, which is averaged out in the structure that is given.", "It has no gap, as the valence and conduction bands overlap, by at least 0.15 eV."]}, "run_times": {"relaxation_and_ground_state": ["The learned potential PET-OMat, first guess at the structure, which DFT may not use (4 atoms): 11 s on 4 vCPUs (AMD EPYC).", "r²SCAN single point, 3 runs (4 atoms, spin-polarised): from 7 s (9×9×9 k-mesh, light settings) to 16 s (6×6×6 k-mesh) on 4 vCPUs, summing to 36 s.", "r²SCAN relaxation, 3 runs (4 atoms): from 12 s (9×9×9 k-mesh, 4 steps) to 37 s (1,024 k-points, spin-polarised, 10 steps) on 4 vCPUs (Intel Xeon), summing to 68 s.", "r²SCAN relaxation, 3 runs (spin-polarised): from 16 s (4 atoms, 17×17×17 k-mesh, 5 steps) to 49 s (4 atoms, 18×18×18 k-mesh, 5 steps) on 16 vCPUs (Intel Xeon), summing to 83 s.", "r²SCAN single point, 14 runs (light settings): from 5 s (4 atoms, 9×9×9 k-mesh) to 30 s (16 atoms, 6×6×6 k-mesh, spin-polarised) on 4 vCPUs, summing to 3.4 min.", "r²SCAN single point (8 atoms, 2,916 k-points, spin-polarised): 94 s on 16 vCPUs (Intel Xeon).", "r²SCAN single point with band energies, 4 runs (8 atoms, 2,916 k-points, spin-polarised): from 29 s (bands at 266 k-points) to 55 s (bands at 20 k-points) on 16 vCPUs (Intel Xeon), summing to 2.7 min.", "Together these used 1.9 vCPU-hours."]}}